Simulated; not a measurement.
{"material": "amorphous Ta₀.₇B₀.₃O₂.₂ on 4H-SiC", "family": "amorphous insulators on GaN and silicon carbide", "design": {"channel": "4H-SiC", "host": "Ta", "guest": "B", "share": 0.3, "nitrogen": 0}, "what": "one cell of amorphous Ta₀.₇B₀.₃O₂.₂", "formula": "Ta21B9O66", "method": "Quenched from the melt with the learned potential PET-MAD, which also gave the vibrations, and relaxed with its cell in r²SCAN (our DFT code). The gap with vibrations is from one snapshot, so its difference from the gap at rest is noisy. A gap is at Γ. It passes over one filled level for every 20 anions, and up to as many empty ones that are spread over fewer than ten atoms. The optical permittivity is from r²SCAN in VASP.", "check_against_measurements": {"summary": "Barriers for holes were compared with 18 photoemission values from three groups, mostly of simple oxides on GaN. A change of insulator within one group's values was 0.63 eV off, against 1.03 eV for predicting no change, but among the metal oxides alone it was hardly better than predicting no change. Barriers for electrons failed the same check (1.6 eV off, no better than no change), and oxynitrides, the interface's own dipole and the other properties are unchecked.", "properties": {"barrier for holes": {"bar": "missed, with an error in a change of 0.63 eV, where 0.5 was allowed and predicting no change gives 1.03", "least_change_taken_as_resolved": "0.65 eV"}}, "failed": {"barrier for electrons": "an error in a change of 1.63 eV, against a bar of 0.50 and 1.60 for predicting no change"}}, "known_limit": "Against 12 measured cases on GaN and SiC, ten of this method's conduction edges were within about 0.8 eV, as often high as low. MgO's was about 3 eV too low, and that of an oxide of Al and Ti 1.5 eV too high. So a change in the barrier for electrons between insulators was no better than predicting none.", "caveats": ["By our own rule, a cell is partly crystallised if its cations' strongest Bragg peak is over half a perfect crystal's. Glassy ones have 0.15 to 0.4 of it, and some lie between.", "The hybrid's gaps of these glasses can miss those of real films by about 2 eV either way. Silica's is 9.9 eV against a measured 8.9 (Afanas'ev and Stesmans, 2000), and MgO's barriers on GaN are 2.3 eV for holes and 0.1 for electrons, against a measured 1.2 and 2.8 (Supardan and colleagues, 2019)."], "quench_ps": 14.1, "partly_crystallised": false, "density_g_cm3": 6.221, "optical_permittivity_zz": 3.752, "gap_ev": {"r2scan": 4.127, "hse06": 5.24, "dielectric_dependent_pbe0": 6.168, "dielectric_dependent_pbe0_with_vibrations": 5.803}, "cations": {"B": {"anions_around": 3.222, "median_bond_angstrom": 1.378}, "Ta": {"anions_around": 5.619, "median_bond_angstrom": 1.95}}, "largest_force_left_ev_angstrom": 0.041, "structure_from_learned_potential": {"lattice_angstrom": [[10.977, 0.0, 0.0], [0.0, 10.977, 0.0], [0.0, 0.0, 10.977]], "sites_fractional": [["Ta", 0.2195, 0.5415, 0.7931], ["O", 0.7243, 0.7267, 0.278], ["Ta", 0.3352, 0.2694, 0.6118], ["O", 0.1832, 0.6593, 0.6716], ["O", 0.8269, 0.3898, 0.3027], ["O", 0.693, 0.2466, 0.1312], ["Ta", 0.6344, 0.1803, 0.76], ["B", 0.2765, 0.0263, 0.7108], ["Ta", 0.1742, 0.771, 0.3723], ["Ta", 0.1024, 0.3309, 0.1968], ["Ta", 0.481, 0.4501, 0.378], ["Ta", 0.7357, 0.4901, 0.8102], ["Ta", 0.7918, 0.3798, 0.1333], ["O", 0.3869, 0.5781, 0.7749], ["O", 0.2084, 0.965, 0.3716], ["O", 0.1513, 0.1597, 0.2133], ["O", 0.7074, 0.1522, 0.3818], ["O", 0.2819, 0.1656, 0.4794], ["B", 0.0368, 0.0378, 0.6695], ["O", 0.5241, 0.8656, 0.9223], ["O", 0.0647, 0.4976, 0.2525], ["O", 0.4924, 0.7963, 0.2202], ["O", 0.3471, 0.45, 0.2649], ["O", 0.1405, 0.9878, 0.7265], ["O", 0.4644, 0.5813, 0.0856], ["O", 0.0352, 0.0702, 0.951], ["Ta", 0.1168, 0.1332, 0.3808], ["O", 0.7012, 0.9721, 0.2407], ["O", 0.1168, 0.8143, 0.9319], ["Ta", 0.8616, 0.0559, 0.8988], ["O", 0.8064, 0.4902, 0.6536], ["O", 0.004, 0.7674, 0.7202], ["O", 0.3376, 0.9749, 0.6082], ["O", 0.2703, 0.1544, 0.7226], ["O", 0.4879, 0.6235, 0.336], ["Ta", 0.1682, 0.9694, 0.9198], ["O", 0.1064, 0.3046, 0.3797], ["O", 0.4513, 0.0829, 0.3285], ["O", 0.8123, 0.9362, 0.4692], ["O", 0.6962, 0.9978, 0.8364], ["Ta", 0.9705, 0.7084, 0.8867], ["O", 0.5002, 0.1343, 0.8638], ["O", 0.2417, 0.3902, 0.7155], ["O", 0.8665, 0.2847, 0.5252], ["B", 0.0554, 0.5413, 0.3684], ["O", 0.4921, 0.2219, 0.6404], ["O", 0.646, 0.4584, 0.4505], ["B", 0.7996, 0.9646, 0.1613], ["O", 0.6821, 0.7477, 0.0308], ["O", 0.9575, 0.3156, 0.1096], ["Ta", 0.3063, 0.5471, 0.1241], ["O", 0.6347, 0.3535, 0.7739], ["O", 0.2467, 0.5796, 0.9631], ["O", 0.8018, 0.4373, 0.9576], ["O", 0.7152, 0.119, 0.6235], ["O", 0.5309, 0.305, 0.2945], ["O", 0.6812, 0.5125, 0.1589], ["Ta", 0.448, 0.0087, 0.9666], ["O", 0.8627, 0.87, 0.9001], ["O", 0.9541, 0.539, 0.4412], ["O", 0.5333, 0.633, 0.6296], ["O", 0.5244, 0.0741, 0.1021], ["Ta", 0.5917, 0.1513, 0.2496], ["O", 0.2181, 0.3878, 0.089], ["Ta", 0.6871, 0.8519, 0.3927], ["Ta", 0.3756, 0.9794, 0.443], ["O", 0.6858, 0.7185, 0.5059], ["O", 0.2865, 0.9937, 0.0423], ["B", 0.5016, 0.6003, 0.7462], ["O", 0.3214, 0.9721, 0.8234], ["O", 0.1058, 0.8025, 0.5292], ["B", 0.4132, 0.7281, 0.2956], ["O", 0.806, 0.6627, 0.8448], ["B", 0.6255, 0.7146, 0.6118], ["B", 0.0945, 0.7429, 0.6402], ["O", 0.046, 0.5612, 0.8477], ["O", 0.7835, 0.2026, 0.8595], ["Ta", 0.8346, 0.1127, 0.4889], ["O", 0.8092, 0.042, 0.0658], ["O", 0.0335, 0.0823, 0.5536], ["O", 0.9334, 0.0432, 0.7349], ["O", 0.3873, 0.4121, 0.5113], ["O", 0.5438, 0.918, 0.4576], ["O", 0.1549, 0.6056, 0.4111], ["Ta", 0.6096, 0.6709, 0.1599], ["O", 0.9494, 0.1089, 0.3503], ["O", 0.5922, 0.5896, 0.8329], ["O", 0.3551, 0.7974, 0.3996], ["Ta", 0.8155, 0.4374, 0.4747], ["Ta", 0.692, 0.821, 0.8676], ["B", 0.9651, 0.7868, 0.1618], ["O", 0.0565, 0.7779, 0.2503], ["O", 0.889, 0.8817, 0.1825], ["O", 0.9579, 0.708, 0.0668], ["O", 0.2935, 0.6928, 0.2297], ["O", 0.6552, 0.7944, 0.703]]}, "structure_after_r2scan": {"lattice_angstrom": [[10.713, 0.181, 0.136], [0.181, 11.374, -0.315], [0.136, -0.315, 10.865]], "sites_fractional": [["Ta", 0.2234, 0.5447, 0.7848], ["O", 0.7392, 0.7239, 0.2719], ["Ta", 0.3206, 0.2756, 0.6023], ["O", 0.2011, 0.6707, 0.6766], ["O", 0.8366, 0.3785, 0.3018], ["O", 0.6911, 0.251, 0.1286], ["Ta", 0.6201, 0.2111, 0.7548], ["B", 0.2725, 0.0416, 0.7073], ["Ta", 0.1738, 0.7715, 0.3771], ["Ta", 0.1107, 0.3301, 0.1901], ["Ta", 0.4826, 0.4463, 0.3766], ["Ta", 0.7431, 0.5002, 0.8165], ["Ta", 0.7921, 0.3745, 0.1317], ["O", 0.4, 0.5493, 0.7569], ["O", 0.2081, 0.9625, 0.3601], ["O", 0.1616, 0.1612, 0.1983], ["O", 0.7137, 0.1482, 0.3746], ["O", 0.2788, 0.1638, 0.4689], ["B", 0.0248, 0.0387, 0.6752], ["O", 0.5001, 0.8423, 0.9231], ["O", 0.0777, 0.4942, 0.2548], ["O", 0.4951, 0.7858, 0.2306], ["O", 0.3523, 0.4513, 0.2588], ["O", 0.1367, 0.0041, 0.7311], ["O", 0.4674, 0.5737, 0.0816], ["O", 0.0213, 0.0603, 0.957], ["Ta", 0.1217, 0.1338, 0.3627], ["O", 0.6934, 0.963, 0.2414], ["O", 0.1274, 0.8223, 0.9287], ["Ta", 0.8418, 0.0427, 0.9078], ["O", 0.8153, 0.4793, 0.6607], ["O", 0.0102, 0.7759, 0.724], ["O", 0.3319, 0.9862, 0.5994], ["O", 0.2671, 0.166, 0.7141], ["O", 0.49, 0.6186, 0.3382], ["Ta", 0.1704, 0.9749, 0.9206], ["O", 0.1021, 0.3003, 0.3738], ["O", 0.4583, 0.0761, 0.3247], ["O", 0.8158, 0.9391, 0.4654], ["O", 0.6648, 0.9761, 0.8909], ["Ta", 0.9767, 0.7208, 0.888], ["O", 0.5006, 0.1411, 0.8513], ["O", 0.22, 0.395, 0.7029], ["O", 0.8641, 0.2792, 0.5234], ["B", 0.0581, 0.5427, 0.3723], ["O", 0.4854, 0.2442, 0.6332], ["O", 0.6473, 0.4576, 0.4577], ["B", 0.7993, 0.9651, 0.1664], ["O", 0.6744, 0.7231, 0.0333], ["O", 0.967, 0.315, 0.1001], ["Ta", 0.3074, 0.542, 0.1215], ["O", 0.629, 0.3743, 0.7872], ["O", 0.2498, 0.5705, 0.958], ["O", 0.8023, 0.4399, 0.9626], ["O", 0.7113, 0.1251, 0.6272], ["O", 0.5274, 0.295, 0.3026], ["O", 0.6741, 0.499, 0.1829], ["Ta", 0.4653, 0.0065, 0.948], ["O", 0.8519, 0.8636, 0.9086], ["O", 0.9546, 0.531, 0.4453], ["O", 0.5261, 0.656, 0.6258], ["O", 0.5285, 0.0764, 0.0919], ["Ta", 0.5957, 0.1455, 0.2437], ["O", 0.2283, 0.383, 0.0807], ["Ta", 0.6933, 0.851, 0.3902], ["Ta", 0.3752, 0.9793, 0.4347], ["O", 0.6893, 0.7264, 0.5022], ["O", 0.299, 0.9989, 0.0343], ["B", 0.5041, 0.6059, 0.7351], ["O", 0.326, 0.99, 0.8148], ["O", 0.1211, 0.8136, 0.5416], ["B", 0.414, 0.7212, 0.3048], ["O", 0.8136, 0.6605, 0.8476], ["B", 0.626, 0.7275, 0.6105], ["B", 0.1101, 0.7527, 0.6478], ["O", 0.0474, 0.5727, 0.8362], ["O", 0.7588, 0.1833, 0.8671], ["Ta", 0.8352, 0.1106, 0.4912], ["O", 0.8067, 0.0499, 0.0847], ["O", 0.0204, 0.0847, 0.5621], ["O", 0.9175, 0.0267, 0.7417], ["O", 0.377, 0.4111, 0.5024], ["O", 0.5453, 0.9193, 0.4584], ["O", 0.1483, 0.6155, 0.4175], ["Ta", 0.6119, 0.6581, 0.1717], ["O", 0.9549, 0.1009, 0.3457], ["O", 0.5968, 0.6105, 0.823], ["O", 0.3552, 0.7967, 0.4075], ["Ta", 0.8203, 0.4276, 0.4739], ["Ta", 0.6767, 0.8021, 0.8787], ["B", 0.9676, 0.7877, 0.1665], ["O", 0.0457, 0.7756, 0.2646], ["O", 0.8938, 0.8857, 0.1767], ["O", 0.9713, 0.7098, 0.0676], ["O", 0.2937, 0.687, 0.2352], ["O", 0.6618, 0.8002, 0.7059]]}, "run_times": ["r²SCAN and HSE06 on the channel's crystal in our DFT code (8 atoms): 8 s on 16 vCPUs (Intel Xeon).", "melt, quench and vibrations of the glass with PET-MAD, 6 runs (96 atoms): 1,229 to 2,830 s each on 4 vCPUs (AMD EPYC, Intel Xeon).", "r²SCAN relaxation of the glass in our DFT code, 6 runs (96 atoms): 150 to 1,438 s each on 16 vCPUs (AMD EPYC, Intel Xeon).", "levels of the glass in our DFT code, once with HSE06 and twice with dielectric-dependent PBE0, 6 runs (96 atoms): 156 to 413 s each on 16 vCPUs (AMD EPYC, Intel Xeon).", "melt and quench of the insulator on the channel with PET-MAD, 10 runs (276 atoms): 571 to 1,566 s each on 16 vCPUs (AMD EPYC, Intel Xeon).", "r²SCAN relaxation of the stack in our DFT code, 10 runs (372 atoms): 154 to 785 s each on 16 vCPUs (AMD EPYC, Intel Xeon)."]}